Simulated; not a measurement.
{"material": "amorphous Si₈₉Al₁₁ oxynitride with 65% N", "nominal_atomic_percent": {"Al": 4.46, "N": 38.66, "O": 20.82, "Si": 36.06}, "how_its_cells_were_made": "The learned potential PET-MAD-S 1.6 cooled 6 melts of about 100 atoms (starting temperature 3600 to 4100 K) at 80 to 89 K/ps, with its pressure corrected to DFT's, to 45% of their starting temperature, and then to 300 K in a few ps. VASP, in r²SCAN+rVV10 without spin, then relaxed each glass's atoms and volume at 0 K. Springs kept the hot anions from pairing. So fast a quench leaves more disorder than a real glass has, and the composition may really crystallise or unmix.", "cell": "Number 6 of 6. One cell's values scatter about the glass's.", "atoms_in_the_cell": {"Al": 5, "N": 39, "O": 21, "Si": 36}, "structure": {"method": "A learned potential's quench, last relaxed in r²SCAN+rVV10 by our DFT code.", "cubic_cell_side_angstrom": 10.654, "positions_angstrom": {"Al": [[6.76, 9.76, 8.99], [7.67, 8.76, 6.03], [2.71, 8.51, 2.62], [0.91, 5.98, 3.86], [4.18, 6.79, 4.87]], "N": [[8.46, 0.8, 4.9], [6.16, 8.06, 8.41], [9.83, 3.25, 1.84], [5.34, 2.41, 7.21], [1.52, 8.46, 6.18], [3.13, 2.96, 5.61], [2.4, 5.86, 5.05], [9.35, 8.58, 1.74], [7.66, 3.99, 0.77], [3.2, 6.82, 9.6], [0.49, 1.62, 3.63], [5.41, 0.28, 8.7], [8.6, 1.55, 10.49], [8.13, 8.76, 9.83], [2.17, 10.3, 2.36], [4.05, 6.95, 6.77], [0.81, 2.45, 6.87], [2.26, 2.48, 1.72], [0.7, 7.49, 2.8], [4.08, 4.48, 7.83], [6.99, 10.26, 0.99], [8.84, 8.02, 4.64], [5.05, 3.41, 1.34], [6.76, 1.59, 2.72], [2.84, 0.26, 10.37], [4.0, 7.71, 1.54], [2.74, 0.76, 7.92], [8.61, 7.54, 7.19], [8.08, 6.02, 9.6], [0.26, 6.89, 10.33], [2.09, 0.15, 5.39], [7.33, 4.42, 3.14], [10.18, 10.56, 6.86], [1.01, 4.22, 3.6], [1.59, 6.27, 7.86], [3.4, 8.41, 4.27], [9.47, 5.87, 1.39], [7.3, 10.37, 7.1], [0.01, 9.89, 4.15]], "O": [[8.92, 1.88, 7.62], [10.63, 6.28, 5.51], [6.41, 3.93, 9.18], [1.44, 8.97, 9.06], [6.13, 8.09, 5.7], [5.75, 0.78, 5.29], [3.05, 5.16, 1.01], [5.41, 6.67, 3.6], [8.12, 5.41, 5.5], [5.49, 5.89, 0.02], [7.18, 2.95, 5.2], [3.63, 4.21, 3.39], [5.42, 4.7, 5.4], [4.15, 2.45, 9.69], [5.63, 9.44, 3.04], [9.18, 0.44, 2.34], [4.3, 9.54, 6.69], [6.81, 7.66, 1.56], [0.35, 0.84, 9.21], [4.46, 0.75, 1.64], [9.94, 4.1, 9.91]], "Si": [[9.64, 5.67, 10.27], [2.23, 1.72, 6.55], [8.12, 0.83, 1.2], [6.96, 1.53, 4.49], [1.46, 6.74, 6.27], [3.53, 3.79, 1.8], [0.73, 2.93, 2.55], [5.21, 8.12, 7.04], [3.37, 6.03, 8.05], [5.76, 0.72, 7.03], [1.71, 10.6, 9.13], [9.02, 6.73, 5.78], [5.82, 0.1, 2.13], [1.48, 0.25, 3.73], [3.05, 9.25, 5.64], [6.98, 4.51, 4.81], [9.14, 3.04, 0.23], [8.68, 4.57, 2.1], [9.72, 0.72, 3.8], [4.53, 3.65, 6.35], [3.97, 6.41, 0.42], [7.83, 8.72, 0.84], [10.4, 7.28, 1.32], [2.47, 4.16, 4.52], [10.52, 1.49, 7.78], [6.8, 5.05, 10.26], [5.46, 7.84, 2.5], [0.57, 9.79, 5.86], [1.56, 7.34, 9.25], [6.46, 3.32, 2.03], [5.03, 3.32, 8.67], [3.93, 0.92, 9.19], [7.78, 7.49, 8.71], [9.89, 8.49, 3.39], [8.65, 0.62, 6.63], [2.87, 0.84, 1.32]]}}, "density": {"method": "The volume that VASP's r²SCAN+rVV10 gave after the learned potential's quench.", "known_error": "It was 4% from the measured density (root mean square) in 45 oxide glasses and dense films.", "g_per_cm3": 2.79}, "thermal_conductivity": {"method": "Calculated by the harmonic theory of Allen and Feldman, in r²SCAN+rVV10 without spin, by our plane-wave PAW DFT code. That relaxed the cell's atoms again at its volume, to 0.003 eV/Å, and found its force constants by perturbation theory, at 500 eV and Γ. They were interpolated to 4×4×4 wavevectors, with the long-ranged forces of the Born charges. A mode's diffusivity sums its couplings to the others by the heat flux, and we gave that sum's delta function a Gaussian's standard deviation of 1.7 meV, which is four spacings of the lower half of the modes. The modes have Bose–Einstein statistics, and the structure is frozen at every temperature. Anharmonicity, the long free paths of sound waves, any electrons' heat and a film's interfaces are left out.", "known_error": "It usually reads low, and it failed its check on films. For about 55 bulk oxide glasses at room temperature, it gave a median 0.8 of the measured value, and 0.65 to 1.1 for eight in ten. About a quarter of those were measured as diffusivities, which we multiplied by our own heat capacities. For 19 oxide and nitride films the median was 0.8 too, but that range was 0.5 to 1.6, and it predicted the changes between one laboratory's films no better than assuming none. In–Zn and In–Ga–Zn oxides read 0.45 to 0.75, and no oxide of Hf or Zr could be checked. Other temperatures are nearly unchecked, and the cold values can be much lower still, as Si₃N₄'s was at 100 K.", "at_300_k_w_per_m_k": 1.13, "along_x_y_and_z_at_300_k_w_per_m_k": [1.13, 1.18, 1.08], "by_temperature_w_per_m_k": {"100 K": 0.437, "150 K": 0.684, "200 K": 0.874, "250 K": 1.02, "300 K": 1.13, "400 K": 1.28, "500 K": 1.38, "600 K": 1.44}}, "dielectric_response": {"method": "Perturbation theory in r²SCAN+rVV10 by our DFT code, on a shifted 2×2×2 mesh, with the ions' part from the harmonic modes at Γ. One soft mode can dominate that part in a cell.", "known_error": "These weren't themselves checked against measurements. In 356 oxide cells both constants were a median 2% above those of a method in VASP, whose static constant erred by about 25% against measured oxides. That one was 1.6 to 1.8 times too high for five of nine films with much La or Zr, and only 0.4 to 0.6 of the four highest measured constants, those of Nb₂O₅, SrTa₂O₆, LaLuO₃ and a bismuth borate.", "electronic_dielectric_constant": 3.4, "static_dielectric_constant": 7.38, "mean_born_charges_e": {"Al": 2.72, "N": -2.27, "O": -1.9, "Si": 3.19}}, "run_times": ["r²SCAN+rVV10 relaxation, perturbation theory with a field and Allen–Feldman sums in our DFT code (101 atoms): 367 s on 16 vCPUs (AMD EPYC)."]}